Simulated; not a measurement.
{"film": "amorphous TiO₂", "gas": "He", "method": "Plane-wave PAW DFT in VASP 6.6.1, at Γ, in fixed periodic cells with one neutral molecule or atom of the gas. The learned potential PET-MAD-S 1.6, with D3, proposed the sites and paths, and chose the optimiser's steps. Any structure here was then relaxed on r²SCAN+rVV10's own forces, with a cutoff of 400 eV and VASP's standard PAW datasets for most non-metals. Those settings also gave the vibrations, and leave multiple bonds such as N₂'s about 1% too long. Energies are single points at those structures, with more accurate datasets and a cutoff of 600 eV, in r²SCAN+rVV10, rev-vdW-DF2, PBE0-D3(BJ) and r²SCAN. The last lacks long-range dispersion, and any of them may prefer another site or path than the first's. Spin is assumed to be absent. Energies have no zero-point or thermal term, unless they say so.", "cells": "The film is modelled by 6 periodic cells, with no surface, which were chosen from 8 for a low energy and a wide gap. First the learned potential PET-MAD-S 1.6 quenched them from the melt at a median of about 50 K/ps, with springs to keep hot anions from pairing. r²SCAN, in an earlier build of our DFT code, then aged each by keeping whichever of over 100 local disturbances lowered it, and r²SCAN+rVV10 relaxed it to zero stress. This case tried 5 of them, with their atoms relaxed again in VASP.", "check_against_measurements": "This case has no verdict of its own. r²SCAN+rVV10's medians, with zero-point energy, were compared with measurements by marks that were set beforehand. Plain, melt-quenched amorphous SiO₂ passes, against silica glass. For He, Ne, H₂, O₂, Ar and N₂ the barriers to diffusion are off by 0.11 eV (14%) on average, and the permeabilities, at 200 to 1,000 °C, by a factor of 5. With Kr too, the permeabilities' activation energies are off by 0.16 eV (19%). Ar's barriers are too high, and O₂'s and N₂'s too low. SiO₂ of ordinary density that was built by bond switching is too open: its permeabilities are about 30 times too high, and their activation energies just miss their mark of 25%. A looser set of four barriers to diffusion, whose real films may differ from these cells, is off by 44%, and misses its mark of 35%. He's in amorphous ZrSiO₄ is within 1%, and water's is too low by under 10% in SiO₂ and by about a quarter in porous SiCOH, but H₂'s in hydrogenated carbon is six times too high. Against membranes that probably have pores or defects, with no mark, the activation energies of He and H₂ in SiC:H are six to eight times too high, and in the most methylated SiCOH, He's is about 20% too high and CO₂'s a third of the measured one. So a deposited film may pass a gas far more easily than these cells do.", "known_errors": "These are of the barrier to permeation in r²SCAN+rVV10, with percentages of the values' mean size. A case's cells scatter by 0.42 eV (37%) on average, as a standard deviation, so a median of five is itself rough. In cells of 22 films, nearly all of light elements, eight k-points or single points in a second code (our DFT code) each moved it by under 0.01 eV (under 1%) on average. Relaxing at the final settings moved it by 0.02 eV (1%), mostly through one cell that fell by a fifth. In the learned potential, eight copies of the cell with one molecule lowered it by 0.04 eV (3%) on average, and by up to 0.12 eV, in the 20 that converged. A harder search from another seed gave the same value, to 0.03 eV, in 24 of 28 cells, a lower one in two, a higher one in one, and no path in one. ", "film_alone": {"atoms_in_a_cell": {"O": 72, "Ti": 36}, "density_g_per_cm3": 3.84, "median_gap_at_Γ_eV": {"r²SCAN+rVV10": 3.0, "rev-vdW-DF2": 2.62, "PBE0-D3(BJ)": 4.96, "r²SCAN": 2.99}}, "definitions": "A cell's path is the lowest that was found on which the gas can go on without end, in any one direction, through the periodic film. A window is a narrow place between two voids, and a top is a maximum of the energy along a path. The barrier to permeation is the highest top's energy minus the free gas's, and is negative where the whole path lies below that. The barrier to diffusion is that top's energy minus the cell's lowest site's, for a gas that has come to equilibrium among the sites. The gas has to stay whole, with no new covalent bond, though it may bind to a metal's ion, and H₂O, NH₃, HF and H₂ to any cation. Nothing here includes pinholes, cracks, grain boundaries, pores wider than a cell or transport after a reaction, any of which can carry far more in a real film. The potential searched the windows, dropping any hop in which the gas reacts, and it alone shows that a path joins up. DFT converged those of its tops that could be the highest, and their rivals, and then relaxed to both sides of the highest. A ring is a loop of the film's bonds at that top. The gas is followed in straight lines from the top to the minima on both sides, and may cross the smallest ring well before or after the top, which counts only if that ring is still whole. A larger ring is also named if one was found around the gas at the top. A top's lowest vibration is taken for the one along the path, and is left out. The gas's vibrations are harmonic, with the film held. One whose force constant is negative or under 0.05 eV/Å² is listed as soft, and is raised to that wherever it's used. The film's strain energy is that of its atoms as they stand, with the gas taken away, minus the relaxed film's. Two of the film's atoms count as bonded up to 0.33 Å beyond their covalent radii's sum, but not a metal to a metal, Si or Ge, nor two cations that only share an edge. A bond is listed as broken or made only if their distance also changes by more than 0.5 Å.", "cells_with_a_value": 5, "doubts": ["Some of these results are doubtful; see the notes after them."], "median_barrier_to_permeation_eV": {"r²SCAN+rVV10": 1.27, "rev-vdW-DF2": 1.33, "PBE0-D3(BJ)": 1.28, "r²SCAN": 1.33}, "methods_with_dispersion_agree_on_that": {"on_the_sign": true, "spread_eV": 0.06, "as_a_percent_of_r²SCAN+rVV10's": 5}, "median_barrier_to_diffusion_eV": {"r²SCAN+rVV10": 1.13, "rev-vdW-DF2": 1.15, "PBE0-D3(BJ)": 1.15, "r²SCAN": 1.13}, "r²SCAN+rVV10's_medians_with_the_gas's_zero-point_energy_eV": {"permeation": 1.34, "diffusion": 1.17}, "rough_permeability": {"about": "By transition-state theory at each cell's highest top alone: (kT/h) × (q_top/q_gas) × exp(−E/kT) × L²/(3V) ÷ RT. E is the barrier to permeation with no zero-point energy, L the path's repeat and V the cell's volume. q_top is the partition function of the gas's vibrations there, less the lowest, and q_gas the free ideal gas's in a unit volume, both from the bottoms of their wells. Every method takes r²SCAN+rVV10's vibrations. For a dilute gas, the flux through a film is this times the difference in pressure, divided by the thickness. It leaves out other paths and tops, tunnelling, the film's own motion and any change in the film on heating. It's therefore uncertain by a power of ten at best, and by many where the barrier is high, the film is cold or the cells differ.", "median_log10_of_mol_per_m_s_Pa": {"25 °C": {"r²SCAN+rVV10": -35.6, "rev-vdW-DF2": -36.6, "PBE0-D3(BJ)": -35.8, "r²SCAN": -36.7}, "200 °C": {"r²SCAN+rVV10": -27.3, "rev-vdW-DF2": -28.0, "PBE0-D3(BJ)": -27.5, "r²SCAN": -28.0}, "400 °C": {"r²SCAN+rVV10": -23.1, "rev-vdW-DF2": -23.6, "PBE0-D3(BJ)": -23.3, "r²SCAN": -23.6}}, "r²SCAN+rVV10's_in_each_cell": {"25 °C": [-38.9, -29.7, -35.6, -35.1, -35.7], "200 °C": [-29.5, -23.6, -27.4, -27.0, -27.3], "400 °C": [-24.7, -20.6, -23.3, -22.9, -23.1]}}, "by_cell": {"cell 1": {"search": "The potential tried 74 windows and relaxed 45 hops among 31 sites, in 28,472 force calls. The path repeats after 10.7 Å. DFT was run at 4 of its 7 tops, and at 6 of rival paths.", "highest_top": {"energy_above_the_free_gas_eV": {"rev-vdW-DF2": 1.53, "PBE0-D3(BJ)": 1.4, "r²SCAN": 1.53}, "r²SCAN+rVV10": {"it_is": "a converged saddle", "zero-point_energy_above_the_free_gas's_eV": 0.07, "gas's_wavenumbers_per_cm": [400, 680], "nearest_contacts_Å": "He···O 2.02, He···O 2.17, He···O 2.23, He···Ti 2.35, He···O 2.39, He···O 2.57", "gas's_Bader_charge": -0.03, "from_its_centre_to_the_untouched_film's_nearest_atom_Å": 1.34, "film's_largest_move_Å": "O 1.21", "film's_strain_energy_eV": 0.86, "film's_bonds_changed": {"broken": {"Ti–O": 2}, "made": {"Ti–O": 1}}}}, "barrier_to_diffusion_eV": {"rev-vdW-DF2": 1.41, "PBE0-D3(BJ)": 1.29, "r²SCAN": 1.38}, "the_step_across_that_top_in_r²SCAN+rVV10": {"gas's_move_Å": 2.1, "film's_largest_move_Å": 0.3, "smallest_ring_found_that_the_gas_passes_through": "Ti₅O₅", "larger_ring_found_around_the_gas_at_the_top": "Ti₆O₆", "top_above_the_minima_on_its_two_sides,_at_the_relaxations'_settings_eV": [0.06, 0.2]}}, "cell 2": {"search": "The potential tried 73 windows and relaxed 17 hops among 24 sites, in 9,916 force calls. The path repeats after 11.0 Å. DFT was run at 2 of its 4 tops, and at 3 of rival paths.", "highest_top": {"energy_above_the_free_gas_eV": {"r²SCAN+rVV10": 0.94, "rev-vdW-DF2": 1.02, "PBE0-D3(BJ)": 0.92, "r²SCAN": 0.99}, "r²SCAN+rVV10": {"it_is": "a converged saddle", "zero-point_energy_above_the_free_gas's_eV": 0.06, "gas's_wavenumbers_per_cm": [360, 610], "nearest_contacts_Å": "He···O 2.17, He···O 2.23, He···O 2.33, He···Ti 2.41, He···Ti 2.43, He···O 2.54", "gas's_Bader_charge": -0.03, "from_its_centre_to_the_untouched_film's_nearest_atom_Å": 1.63, "film's_largest_move_Å": "O 0.85", "film's_strain_energy_eV": 0.44, "film's_bonds_changed": {"broken": {"Ti–O": 2}, "made": {"Ti–O": 1}}}}, "barrier_to_diffusion_eV": {"r²SCAN+rVV10": 0.92, "rev-vdW-DF2": 0.98, "PBE0-D3(BJ)": 0.9, "r²SCAN": 0.91}, "the_step_across_that_top_in_r²SCAN+rVV10": {"gas's_move_Å": 4.7, "film's_largest_move_Å": 0.1, "smallest_ring_found_that_the_gas_passes_through": "Ti₅O₅", "top_above_the_minima_on_its_two_sides,_at_the_relaxations'_settings_eV": [0.73, 0.88]}}, "cell 3": {"search": "The potential tried 72 windows and relaxed 37 hops among 33 sites, in 17,341 force calls. The path repeats after 10.7 Å. DFT was run at 4 of its 5 tops, and at 3 of rival paths.", "highest_top": {"energy_above_the_free_gas_eV": {"r²SCAN+rVV10": 1.27, "rev-vdW-DF2": 1.33, "PBE0-D3(BJ)": 1.28, "r²SCAN": 1.33}, "r²SCAN+rVV10": {"it_is": "a structure that was relaxed across the path, where the energy was still rising", "zero-point_energy_above_the_free_gas's_eV": 0.07, "gas's_wavenumbers_per_cm": [450, 750], "nearest_contacts_Å": "He···O 2.03, He···O 2.06, He···O 2.11, He···Ti 2.14, He···O 2.24, He···O 2.34", "gas's_Bader_charge": -0.04, "from_its_centre_to_the_untouched_film's_nearest_atom_Å": 1.77, "film's_largest_move_Å": "O 0.31", "film's_strain_energy_eV": 0.33, "film's_bonds_changed": "none"}}, "barrier_to_diffusion_eV": {"r²SCAN+rVV10": 1.14, "rev-vdW-DF2": 1.16, "PBE0-D3(BJ)": 1.14, "r²SCAN": 1.14}}, "cell 4": {"search": "The potential tried 72 windows and relaxed 22 hops among 30 sites, in 12,412 force calls. The path repeats after 15.2 Å. DFT was run at 1 of its 8 tops, and at 2 of rival paths.", "highest_top": {"energy_above_the_free_gas_eV": {"r²SCAN+rVV10": 1.25, "rev-vdW-DF2": 1.28, "PBE0-D3(BJ)": 1.27, "r²SCAN": 1.31}, "r²SCAN+rVV10": {"it_is": "a converged saddle", "zero-point_energy_above_the_free_gas's_eV": 0.08, "gas's_wavenumbers_per_cm": [540, 760], "nearest_contacts_Å": "He···O 2.04, He···O 2.06, He···O 2.07, He···O 2.29, He···Ti 2.56, He···Ti 2.64", "gas's_Bader_charge": -0.04, "from_its_centre_to_the_untouched_film's_nearest_atom_Å": 1.73, "film's_largest_move_Å": "O 0.31", "film's_strain_energy_eV": 0.34, "film's_bonds_changed": "none", "film's_atoms_within_4_Å_of_that_centre": "O 0.55 -0.75 -1.81; O 1.50 0.46 1.33; O -1.36 0.35 1.52; O -1.87 0.49 -1.23; Ti 0.30 -2.42 -0.78; Ti -2.29 1.29 0.29; O -0.94 -2.43 0.54; Ti -0.56 0.66 -2.67; Ti 0.42 0.37 2.81; O 2.22 -1.95 -0.62; Ti 2.53 1.70 0.53; Ti -1.99 -1.40 2.03; Ti 2.39 -0.66 -2.05; O -0.31 -1.36 2.92; O 2.89 0.87 -1.19; O 1.27 2.99 0.09; O -0.74 2.63 -2.05; O 0.07 2.21 2.74; O -1.66 3.06 0.55; O -0.67 -3.20 -2.06; O 1.09 1.30 -3.50"}}, "barrier_to_diffusion_eV": {"r²SCAN+rVV10": 1.12, "rev-vdW-DF2": 1.12, "PBE0-D3(BJ)": 1.15, "r²SCAN": 1.13}, "the_step_across_that_top_in_r²SCAN+rVV10": {"gas's_move_Å": 3.8, "film's_largest_move_Å": 0.2, "smallest_ring_found_that_the_gas_passes_through": "Ti₅O₅", "top_above_the_minima_on_its_two_sides,_at_the_relaxations'_settings_eV": [0.71, 0.64]}}, "cell 5": {"search": "The potential tried 73 windows and relaxed 25 hops among 21 sites, in 13,335 force calls. The path repeats after 18.5 Å. DFT was run at 3 of its 10 tops, and at 2 of rival paths.", "highest_top": {"energy_above_the_free_gas_eV": {"r²SCAN+rVV10": 1.28, "rev-vdW-DF2": 1.34, "PBE0-D3(BJ)": 1.3, "r²SCAN": 1.34}, "r²SCAN+rVV10": {"it_is": "a converged saddle", "zero-point_energy_above_the_free_gas's_eV": 0.09, "gas's_wavenumbers_per_cm": [710, 790], "nearest_contacts_Å": "He···O 2.00, He···O 2.04, He···O 2.08, He···Ti 2.09, He···O 2.12, He···O 2.50", "gas's_Bader_charge": -0.04, "from_its_centre_to_the_untouched_film's_nearest_atom_Å": 1.87, "film's_largest_move_Å": "O 0.19", "film's_strain_energy_eV": 0.21, "film's_bonds_changed": "none", "film's_atoms_within_4_Å_of_that_centre": "O 0.93 1.69 -0.53; O -0.91 -1.63 0.83; O 0.60 0.49 1.93; Ti -0.27 -1.82 -0.99; O -0.43 -0.29 -2.05; O 1.44 -2.02 -0.30; Ti 0.18 2.25 1.40; O -1.74 1.62 1.23; Ti 0.93 1.08 -2.27; Ti -0.24 -0.98 2.56; O 2.50 0.08 -2.10; O -3.23 -0.77 -0.01; Ti -3.25 1.05 0.06; O -2.75 1.55 -1.56; O -1.87 -2.67 -1.37; O -0.41 3.54 -0.11; O 0.88 -2.42 2.55; Ti -2.00 0.68 -3.02; O -0.70 2.05 -3.00; Ti -2.65 -2.31 1.24; Ti 1.93 -3.19 0.98; O -2.03 -1.46 2.98; Ti 1.33 3.57 -0.83; O 0.34 -3.26 -2.27"}}, "barrier_to_diffusion_eV": {"r²SCAN+rVV10": 1.13, "rev-vdW-DF2": 1.15, "PBE0-D3(BJ)": 1.16, "r²SCAN": 1.13}, "the_step_across_that_top_in_r²SCAN+rVV10": {"gas's_move_Å": 3.9, "film's_largest_move_Å": 0.2, "smallest_ring_found_that_the_gas_passes_through": "Ti₄O₄", "top_above_the_minima_on_its_two_sides,_at_the_relaxations'_settings_eV": [0.38, 1.05]}}}, "notes_on_the_results": {"doubts": ["The relaxations from the two sides of cell 3's highest top ended in about the same place, so DFT hasn't shown what it joins.", "At cell 3's highest top, no saddle was accepted, and the energy was still rising along the proposed direction, so that value could be too low or too high."]}, "run_times": ["r²SCAN+rVV10 relaxation and vibrations of the free gas, in VASP (1 atoms): 45 s on 16 vCPUs (AMD EPYC).", "single points in r²SCAN+rVV10, then rev-vdW-DF2, then r²SCAN, then PBE0-D3(BJ), in VASP, 16 runs (1 to 109 atoms): 185 to 9,294 s each on 16 vCPUs (AMD EPYC, Intel Xeon).", "r²SCAN+rVV10 relaxation of the film alone, in VASP, 7 runs (108 atoms): 381 to 1,161 s each on 16 vCPUs (AMD EPYC, Intel Xeon).", "the search for sites and paths with the learned potential PET-MAD-S 1.6, 5 runs (109 atoms): 1,552 to 3,889 s each on 16 vCPUs (AMD EPYC).", "r²SCAN+rVV10 relaxation of the gas at a site, in VASP, 19 runs (109 atoms): 295 to 505 s each on 16 vCPUs (AMD EPYC, Intel Xeon).", "r²SCAN+rVV10 search for the saddle at a top, in VASP, 30 runs (109 atoms): 513 to 2,606 s each on 16 vCPUs (AMD EPYC, Intel Xeon).", "r²SCAN+rVV10 relaxations from both sides of the highest top, in VASP, 5 runs (109 atoms): 1,472 to 3,202 s each on 16 vCPUs (AMD EPYC, Intel Xeon).", "single points in r²SCAN+rVV10, in VASP, 10 runs (108 atoms): 411 to 740 s each on 16 vCPUs (AMD EPYC, Intel Xeon).", "r²SCAN+rVV10 vibrations of the gas in the held film, in VASP, 10 runs (109 atoms): 477 to 764 s each on 16 vCPUs (AMD EPYC, Intel Xeon)."]}